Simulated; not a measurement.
{"formula": "RuAsSe", "space_group": "P2_1", "property": "point defect", "of": {"defect": "Sb on Se's site", "site": ["Se", "2a", 0.3461, 0.8808, 0.8799]}, "method": {"name": "HSE06 supercell at one k-point, with the atoms held where r²SCAN left them after a search in PBEsol, and corrected for its size", "program": "VASP 6.6.1, with our DFT code for the band gap and the permittivities, and pydefect 0.10.1 for the correction"}, "notes": ["Charges from +1 to −1 were calculated, in a supercell of 72 atoms whose images lie 11.5 Å apart. There, at one mean-value k-point, away from Γ, VASP relaxed nine defect structures with PBEsol, and then, with r²SCAN, the best at each charge that the defect held. A relaxation stops, often at its first step in the second functional, once it is predicted to gain under 4 meV more in the first or 8 meV in the second, and that gain is counted. One that runs out of steps may have up to 50 meV left. The size correction (after Kumagai and Oba) uses a static permittivity of 23 to 26 by axis. Of two sites it is on the one that is lowest at a charge of −1, by 0.31 eV in PBEsol. Its other charges were started only there, and on another site its levels may differ.", "Only the nearest neighbours are listed, so longer bonds may be left out."], "caution": "Some of these results are doubtful; see the notes after them.", "values": {"host_band_gap_eV": 1.69, "stable_charges": [0, -1], "further_charges_may_be_stable": true, "transition_levels": [{"charges": "0/-1", "above_valence_band_eV": 0.3, "below_conduction_band_eV": 1.39}]}, "structure": {"cell": {"a": 6.12, "b": 6.09, "c": 6.201, "beta": 112.98}, "sites": [["Ru", "2a", 0.2243, 0, 0.4571], ["Ru", "2a", 0.2247, 0.4985, 0.9591], ["As", "2a", 0.1553, 0.1397, 0.0737], ["As", "2a", 0.3501, 0.6332, 0.3758], ["Se", "2a", 0.1603, 0.3748, 0.5672], ["Se", "2a", 0.3461, 0.8808, 0.8799]], "relaxed_in": "r²SCAN", "starting_structure": "a calculated one from the Open Quantum Materials Database"}, "ground_state": {"method": "r²SCAN", "program": "our DFT code", "energy_above_hull_meV_per_atom": 33, "magnetic_order": "none"}, "notes_on_the_results": {"notes": ["VASP then ran HSE06 on three of the defect's structures and on the perfect cell, with the atoms held. Those are the states that were stable in r²SCAN or might become so, and the hybrid hasn't tested any other charge. The valence-band top is the perfect cell's highest level, moved by r²SCAN's step from its k-point to the true top, and the gap of 1.7 eV is HSE06's by our DFT code.", "A charge of +1 isn't counted, since its last carriers may belong to the host, and stay near the defect only in so small a cell. But it may be a real state of the defect.", "As the Fermi level rises through the gap, the defect's charge seems to go from +1 to 0, then −1. (+1/0) isn't settled, and came out 0.22 eV above the valence-band top and 1.47 eV below the conduction-band bottom. (0/−1) lies 0.30 eV above the valence-band top and 1.39 eV below the conduction-band bottom.", "Counting from the valence-band top, the study from r²SCAN's energies, in the same gap, has (0/−1) shallow, about 0.021 eV from the valence-band top by a hydrogen-like model. Not all of that study's levels are settled.", "At a charge of −1, it has 1 As at 2.58 Å and 3 Ru at 2.61 Å, where Se had 3 Ru at 2.52 to 2.55 Å and 1 As at 2.53 Å. At a charge of 0, with one unpaired electron and 57% of the atoms' spin on two Ru, it has 3 Ru at 2.55 to 2.64 Å and 1 As at 2.58 Å, where Se had 3 Ru at 2.52 to 2.55 Å and 1 As at 2.53 Å. At a charge of +1, it has 3 Ru at 2.51 to 2.66 Å and 1 As at 2.56 Å, where Se had 3 Ru at 2.52 to 2.55 Å and 1 As at 2.53 Å.", "The remaining notes are on the crystal's structure and ground state.", "The crystal lies 33 meV per atom above another structure of this formula, one from our own calculations in space group P2_1/c.", "At its size, the gap in r²SCAN is typically 20 to 40% too narrow, by our tests, and can be under half the real one."], "on_the_method": {"known_error": "Only two deep acceptors' levels were checked, which were 0.06 and 0.13 eV deeper than measured."}}, "run_times": {"this_property": ["Our DFT code, r²SCAN single point (12 atoms, 48 k-points): 19 s on 4 vCPUs (Intel Xeon).", "Our DFT code, HSE06 single point with band energies (12 atoms, 72 k-points, bands at 6 k-points): 4.7 min on 16 vCPUs (Intel Xeon).", "Our DFT code, r²SCAN single point with band energies (12 atoms, 96 k-points, bands at 4 k-points): 29 s on 4 vCPUs (Intel Xeon).", "Our DFT code, r²SCAN DFPT Γ-point phonons, permittivity and Born charges with their ground state (12 atoms, 5×5×5 k-mesh, further k-points of its own for the field's response): 3.1 min on 16 vCPUs (Intel Xeon).", "pydefect, finite-size charge corrections, 11 runs: 2 to 4 s each on 4 vCPUs, summing to 24 s.", "Its runs, timed or not, include those on the perfect crystal, and the semilocal search for the defect's structures."]}}